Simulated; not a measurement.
{"formula": "CaPbF6", "space_group": "Fm-3m", "property": "point defect", "of": {"defect": "S on F's site"}, "method": {"name": "r²SCAN supercell at one k-point, searched from several starting structures in PBEsol, corrected for its size, and set against HSE06's band edges", "program": "VASP 6.6.1, with our DFT code for the band edges and the permittivity, and pydefect 0.10.1 for the correction", "known_error": "Twenty-four acceptors' levels were 0.26 eV from measured ones on average, and mostly too deep; formation energies were 0.5 eV off for Schottky and Frenkel pairs, nearly all in halides, and a like calculation of neutral oxygen vacancies was 0.8 eV off."}, "notes": ["Only the nearest neighbours are listed, so longer bonds may be left out.", "The remaining notes are on the crystal's structure and ground state.", "The gap of a halide in r²SCAN is typically 25 to 35% too narrow, by our tests."], "caution": "Some of these results are doubtful; see the notes after them.", "values": {"stable_charges": null, "transition_levels": null, "formation_energy_with_fermi_level_at_valence_band_top_eV": null, "formation_energy_with_fermi_level_in_mid_gap_eV": null}, "structure": {"cell": {"a": 8.622}, "sites": [["Ca", "4a", 0, 0, 0], ["Pb", "4b", 0.5, 0.5, 0.5], ["F", "24e", 0.2603, 0, 0]], "relaxed_in": "r²SCAN", "starting_structure": "a calculated one from the Materials Project"}, "ground_state": {"method": "r²SCAN", "program": "our DFT code", "energy_above_hull_meV_per_atom": 8, "magnetic_order": "none"}, "notes_on_the_results": {"notes": ["Charges from +3 to −1 were calculated, in a supercell of 48 atoms whose images lie 10.6 Å apart. There, at one mean-value k-point, away from Γ, VASP relaxed 15 defect structures with PBEsol, and then, with r²SCAN, the best at each charge that the defect held. A relaxation stops, often at its first step in the second functional, once it is predicted to gain under 4 meV more in the first or 8 meV in the second, and that gain is counted. One that runs out of steps may have up to 50 meV left. The size correction (after Kumagai and Oba) uses a static permittivity of 5.1.", "The band edges are HSE06's, by our DFT code, 6.0 eV apart. Aligned by the mean electrostatic potential, HSE06's valence-band top lies 1.12 eV below r²SCAN's, and its conduction-band bottom 0.37 eV above r²SCAN's, whose gap is 4.49 eV with the supercell's settings. These values leave out spin–orbit coupling, which widens the ground state's gap by 0.02 eV. Unless it is said below, a deep level stays put while those edges move, so its depth changes by that edge's shift.", "The defect's levels aren't settled, since at a charge of +3, +2 and +1 the whole cell rearranged. Started from the same rearrangement, the perfect supercell gains nothing that matters in PBEsol, so the rearrangement is the defect's own, and reaches too far for this cell.", "The study goes on without counting those runs of the defect, so none of the numbers below is settled. That leaves no calculated state at a charge of +3 and +2, though one there may be stable. It may lie far lower, so any formation energy below may be far too high, and any charge beyond those that were calculated is a guess. As the Fermi level rises through the gap, the defect's charge goes from +1 to 0, then −1. (+1/0) lies 3.31 eV above the valence-band top and 2.68 eV below the conduction-band bottom. (0/−1) lies 4.88 eV above the valence-band top and 1.11 eV below the conduction-band bottom. A missing state could only deepen the acceptor level.", "At a charge of −1, it has 1 Pb at 2.34 Å and 1 Ca at 2.80 Å, where F had 1 Pb at 2.07 Å and 1 Ca at 2.24 Å, and lies 1.4 Å off the site, and one F atom has moved 1.0 Å away from the defect's site. At a charge of 0, with one unpaired electron and 89% of the atoms' spin on one S, it has 1 Pb at 2.45 Å, 1 Ca at 2.88 Å and 1 F at 2.97 Å, where F had 1 Pb at 2.07 Å, 1 Ca at 2.24 Å and 1 F at 3.17 Å, and lies 1.4 Å off the site. At a charge of +1, it has 2 F at 1.83 to 2.15 Å, where F had 1 Pb at 2.07 Å and 1 Ca at 2.24 Å (of which 1 Ca is now 3.09 Å away and 1 Pb is now 2.49 Å away), and lies 1.7 Å off the site, and one F atom has moved 1.1 Å towards the defect's site.", "Formation energy, not settled: 10.10 eV with the Fermi level in mid-gap (7.11 eV at the valence-band top and 9.31 eV at the conduction-band bottom), with chemical potentials, counted from the elements at 0 K, of −7.13 eV for S and −1.05 eV for F, in equilibrium with solid PbF₄ from OQMD, solid PbF₃ from our own calculations and solid SF₆ from the Materials Project. By these energies the crystal can't form from F₂ at 1000 K and 1 bar (−1.09 eV for F), so, of the growths that its competing phases allow, the one that needs the least of that gas is taken, whether or not it is the best. These energies put the crystal 8 meV per atom above its competing phases of other formulas, which is within the functional's error, so it is taken as level with them, which narrows the chemical potentials' range or fixes them.", "At a charge of −1 the defect can capture a hole from the valence-band top, which frees 4.88 eV. Its luminescence isn't settled, since its levels aren't, so these numbers are only for information. The atoms then move, by 5.0 amu^½ Å in mass-weighted distance, and give 1.41 eV to phonons, so the emission peaks at 3.47 eV. Of that relaxation, 0.59 eV is the correction for the cell's size, mostly for the ions' polarisation beyond it. The motion and its forces are only those within the cell. By the forces that set off that motion, the phonons' mean energy is 39 meV, and so the Huang–Rhys factor is 36. That makes the band 0.55 eV wide at half its height in the cold, and 0.69 eV at 300 K. The two states' parabolas cross 2.1 eV up, which is the classical barrier to capture without light. Any error in HSE06's gap passes into these energies.", "At a charge of +3, +2, +1 and 0 at least one starting structure didn't settle, or rearranged the whole cell, and is left out.", "These further numbers aren't settled. States at a charge of +3, +2 and +1 aren't counted, since the whole cell rearranged. If they are counted, then by r²SCAN's own states, at +3, +2, +1, 0 and −1, (+3/+1) lies 2.96 eV below the conduction-band bottom, (+1/0) lies 2.05 eV below the conduction-band bottom and the uncounted state at a charge of +2 misses being stable by 0.87 eV. The formation energy in mid-gap is then 9.40 eV, under the conditions of growth that favour the defect most.", "Another form of this crystal is 4 meV per atom lower, so this one may be unstable to a distortion that this supercell can't hold."]}, "run_times": {"this_property": ["Our DFT code, HSE06 single point with band energies (8 atoms, 3×3×3 k-mesh, bands at 2 k-points): 14 s on 16 vCPUs (AMD EPYC).", "Our DFT code, r²SCAN single point with band energies (8 atoms, 5×5×5 k-mesh, bands at 4 k-points): 5 s on 4 vCPUs (AMD EPYC).", "Our DFT code, r²SCAN DFPT Γ-point phonons, permittivity and Born charges with their ground state (8 atoms, 4×4×4 k-mesh, further k-points of its own for the field's response): 27 s on 4 vCPUs (AMD EPYC).", "pydefect, finite-size charge corrections, 19 runs: 2 to 3 s each on 4 vCPUs (AMD EPYC), summing to 50 s.", "Its runs, timed or not, include those on the perfect crystal, and any on an element, but not those behind its hull of competing phases."]}}